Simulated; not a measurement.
{"formula": "Ti2IrAl3", "space_group": "P6_3/mmc", "property": "relaxed structure and formation energy", "method": {"name": "r²SCAN", "program": "dft", "known_error": "On alloys and other crystals with few anions or none in our tests, it missed measured formation enthalpies by 0.05 eV per atom and volumes by 1.5% on average. Its competing phases and elements may have used one too. Put on one zero, their energies agreed within 0.13 meV per atom in nine of ten, but about one magnetic run in fifty ended in another state."}, "notes": ["A learned potential took the relaxation's first steps, and DFT finished it. No distortion of lower symmetry was looked for, except any that an order of spins or orbitals brings, so the crystal may be unstable against one.", "The values with spin–orbit coupling rest on a further run, with no atom moved and the spins started along c. All the others leave it out.", "The hull is built from a list of measured and predicted phases of these elements, in the same method. Most of those were relaxed by a learned potential and then loosely by DFT, which in a few left the potential's cell as it was.", "In our tests the cohesive energies of 22 transition metals missed by 0.4 eV per atom on average, and a compound carries its elements' errors in proportion.", "The states at the Fermi level are averaged over about 0.1 eV.", "The formation energy is relative to ω-Ti (lower in r²SCAN than its usual form), fcc Ir and fcc Al.", "Our list of phases has no other structure of this formula, so none was compared.", "r²SCAN can give a metal moments that are too large, or that the real one lacks, and can choose the wrong order."], "values": {"formation_energy_eV_per_atom": -0.71, "energy_above_hull_meV_per_atom": 56, "cohesive_energy_eV_per_atom": 5.26, "band_gap_eV": 0.0, "states_at_fermi_level_per_eV_per_atom": 0.51, "unenhanced_sommerfeld_coefficient_mJ_per_K2_per_mol_of_atoms": 1.21, "density_g_per_cm3": 6.59, "volume_Å3_per_atom": 15.49, "magnetic_order": "ferromagnetic", "kind_of_order_is_decided_in_this_method": true, "net_moment_μB_per_formula_unit": 2.33, "formation_energy_with_spin_orbit_eV_per_atom": -0.708, "band_gap_with_spin_orbit_eV": 0.0, "states_at_fermi_level_with_spin_orbit_per_eV_per_atom": 0.53, "dimensions_of_bonding": 3, "is_polar": false, "nearest_neighbours_Å": {"Ir–Al": 2.52, "Ti–Al": 2.95}, "neighbours": {"Ti": "9 Al (3 at 2.95 and 6 at 2.98 Å), 4 Ti (1 at 3.01 and 3 at 3.15 Å) and 3 Ir at 3.01 Å", "Ir": "6 Al at 2.52 Å and 6 Ti at 3.01 Å [icosahedron]", "Al": "2 Ir at 2.52 Å, 4 Al (2 at 2.54 and 2 at 2.60 Å) and 6 Ti (2 at 2.95 and 4 at 2.98 Å) [icosahedron]"}, "lowest_mixture_of_other_formulas": [{"formula": "Ti8Ir7Al15", "space_group": "Imm2", "share_of_atoms": 0.714, "formation_energy_eV_per_atom": -0.896, "structure_is_by_analogy": true}, {"formula": "TiAl", "space_group": "P4/mmm", "share_of_atoms": 0.286, "formation_energy_eV_per_atom": -0.444, "structure_is_from": "the Materials Project"}], "energy_above_that_mixture_meV_per_atom": 56}, "structure": {"cell": {"a": 5.141, "c": 8.12}, "sites": [["Ti", "4f", "1/3", "2/3", 0.0646], ["Ir", "2a", 0, 0, 0], ["Al", "6h", 0.8314, 0.6628, 0.25]], "relaxed_in": "r²SCAN", "before_relaxation": {"source": "a calculated one, made by putting other elements into a structure from the Materials Project or the Crystallography Open Database and relaxing it with the learned potential PET-OMat", "space_group": "P6_3/mmc", "cell": {"a": 5.161, "c": 8.104}, "sites": [["Ti", "4f", "1/3", "2/3", 0.0643], ["Ir", "2a", 0, 0, 0], ["Al", "6h", 0.831, 0.662, 0.25]]}}, "notes_on_the_results": {"notes": ["The relaxed crystal is itself among the listed phases, one from Alexandria."]}, "run_times": {"relaxation_and_ground_state": ["The learned potential PET-MAD, first guess at the structure, which DFT may not use (12 atoms): 9 s on 4 vCPUs (Intel Xeon).", "r²SCAN single point, 4 runs: from 8 s (12 atoms, 75 k-points, spin-polarised) to 1.7 min (24 atoms, 224 k-points, spin-polarised) on 4 vCPUs, summing to 2.5 min.", "r²SCAN single point, 6 runs (spin-polarised): from 9 s (12 atoms, 320 k-points, light settings) to 48 s (48 atoms, 80 k-points, light settings) on 16 vCPUs (AMD EPYC), summing to 2.4 min.", "r²SCAN relaxation (12 atoms, 320 k-points, spin-polarised, 5 steps): 25 s on 4 vCPUs (Intel Xeon 6975P-C).", "r²SCAN relaxation, 2 runs (24 atoms, 108 k-points, spin-polarised, 5 steps): 30 to 32 s each on 16 vCPUs (AMD EPYC).", "r²SCAN single point, 2 runs (12 atoms, 320 k-points, spin-polarised, light settings): 1.7 to 1.9 min each on 4 vCPUs (AMD EPYC).", "r²SCAN single point, 2 runs (24 atoms, 160 k-points, spin-polarised, light settings): 31 to 63 s each on 16 vCPUs (AMD EPYC).", "r²SCAN single point with band energies (12 atoms, 600 k-points, bands at 125 k-points, spin-polarised): 21 s on 16 vCPUs (AMD EPYC).", "r²SCAN single point with density of states (12 atoms, 144 k-points, 1,152-point k-mesh for the density of states, spin-polarised): 53 s on 4 vCPUs (Intel Xeon 6975P-C).", "r²SCAN+SOC single point with density of states (12 atoms, 144 k-points, 1,152-point k-mesh for the density of states): 8 s on one H100 GPU.", "Together these used 1.9 vCPU-hours and 8 s of an H100."]}}